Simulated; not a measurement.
{"formula": "TlCrF4", "space_group": "C2/c", "property": "lattice thermal conductivity", "of": {"temperature_K": 600}, "method": {"name": "the phonons' Boltzmann equation with three-phonon, four-phonon and isotope scattering but none by spins, and wave-like tunnelling between branches, on forces from r²SCAN+U", "program": "The DFT code, phono3py 4.13 and FourPhonon 1.3, with our own scripts for the force constants", "known_error": "In our tests near 300 K, some in PBEsol, crystals that were too anharmonic for this method or had imaginary modes came out at 0.3 to 4 times the measured value."}, "notes": ["The crystal is taken as perfectly ordered, and any mixing of its elements on one kind of site, as in a solid solution, would usually lower the conductivity, and greatly if their masses differ widely.", "The forces are those of the antiferromagnetic state that was calculated, at 0 K. Heat that the spins carry is left out, and so is their scattering of phonons. That scattering would lower the lattice's part, above all where the spins are disordered. In our test at 300 K, MnF₂, MnO and MnTe, and NiO and Fe₂O₃ with a U, came out at 0.7 to 1.4 times their measured conductivities, but Cr₂O₃ at 3.4 times.", "An element's sites are numbered in the order in which the structure lists them.", "Wavevectors q are in the reciprocal axes of the conventional cell.", "The vibrations are calculated without spin–orbit coupling, which can shift them with such heavy atoms.", "The remaining notes are on the crystal's structure and ground state.", "In our tests on five chlorides and bromides, the gap in r²SCAN with a U was up to 1.5 eV too narrow. We have tested no fluoride, whose gap may be several eV too narrow.", "r²SCAN+U can choose the wrong magnetic order, or give one to a crystal that really has none."], "caution": "Some of these results are doubtful; see the notes after them.", "structure": {"cell": {"a": 13.883, "b": 5.204, "c": 5.223, "beta": 111.88}, "sites": [["Tl", "4e", 0, 0.2373, 0.25], ["Cr", "4c", 0.25, 0.25, 0], ["F", "8f", 0.1082, 0.3349, 0.8392], ["F", "8f", 0.2199, 0.0582, 0.2773]], "relaxed_in": "r²SCAN+U (U = 1 eV on Cr)", "starting_structure": "a calculated one, made by putting other elements into a structure from the Materials Project or the Crystallography Open Database and relaxing it with the learned potential PET-OMat"}, "values": {"conductivity_W_per_m_K": null}, "ground_state": {"method": "r²SCAN+U", "program": "dft", "energy_above_hull_meV_per_atom": 0, "magnetic_order": "antiferromagnetic"}, "notes_on_the_results": {"notes": ["The conductivity isn't settled, since at 600 K the calculated widths of its phonons are on average 20.8% of their frequencies, counting none as over 100%, and we trust this perturbation theory only up to 8%. Without four-phonon scattering, whose calculated rates are unsure once they are so high, the mean width would be 9.9%. The fitted force constants give no imaginary phonon.", "The solution itself came to 0.99 W/(m K), as a mean over directions. That and the figures below may be far off, and count as no values. In our tests, crystals that were too anharmonic mostly came out at 0.4 to 0.9 times their measured conductivities, but CuI at 4 times. The force constants were fitted to the forces in 118 randomly displaced supercells, with Born charges found by perturbation theory with PBEsol+U, on the crystal as relaxed in that, with a U of 2.8 eV on Cr.", "By direction, the solution came to 0.59 W/(m K) along a, 1.22 along b and 1.23 along c, and its principal values are 0.51, 1.22 and 1.23. The lowest lies 2° from the normal to b and c.", "The heat capacity is 2.71 MJ/(m³ K). In displacements as large as classical thermal motion's, the cubic forces are 25% of the harmonic ones. The strongest bonds set that figure, which says little of a loosely held atom. Over all the modes, most of which carry little heat, the phonons' widths are on average 20.8% of their frequencies, and would be 9.9% without four-phonon scattering. Four-phonon collisions make 28% of the scattering of those that carry the heat.", "Half of the heat is carried by phonons below 326 cm⁻¹, and nine tenths below 471, in a spectrum that reaches 640. Half is carried by free paths of over 0.82 nm, in modes that hold 6.5% of the heat capacity. Half is carried by phonons that are faster than 2.7 km/s, and half by those that live longer than 0.26 ps. These medians follow whichever modes still carry the heat, so more scattering can raise them. Those figures are of the mean over directions. In the worst one, half of the heat is carried by modes that hold 2.7% of the heat capacity, and the carriers' velocities have a median component that way of 1.2 km/s, and their lifetimes a median of 0.24 ps. In the best, those are 5.4%, 2.2 km/s and 0.26 ps.", "By frequency, in steps of 100 cm⁻¹ from zero, the shares of the heat are 18, 10, 11, 34, 19 and 6%, with 2% above 600. By branch, counted from the lowest at each wavevector, the first 6 carry 3, 4, 2, 2, 2 and 1%, and the other 30 together 85%.", "These are the 8 modes with the largest shares of the heat on this mesh of 726 wavevectors, each with its number of equivalent wavevectors, its frequency, speed and lifetime, and their joint share: branch 2 at q = (0, 0, 1/11), ×2, 17 cm⁻¹, 2.5 km/s, 5.6 ps, 0.8%; branch 2 at q = (0, 1/11, 1/11), ×4, 14 cm⁻¹, 1.7 km/s, 3.0 ps, 0.4%; branch 2 at q = (1/3, 1/11, 0), ×4, 20 cm⁻¹, 1.6 km/s, 2.7 ps, 0.3%; branch 3 at q = (0, 1/11, 0), ×2, 20 cm⁻¹, 3.3 km/s, 1.5 ps, 0.3%; branch 1 at q = (0, 0, 1/11), ×2, 9 cm⁻¹, 2.7 km/s, 1.6 ps, 0.3%; branch 4 at q = (0, 1/11, 1/11), ×4, 30 cm⁻¹, 2.4 km/s, 1.0 ps, 0.2%; branch 5 at q = (1/3, 0, 0), ×2, 32 cm⁻¹, 3.4 km/s, 0.68 ps, 0.2%; branch 2 at q = (1/3, 0, −1/11), ×2, 19 cm⁻¹, 1.9 km/s, 1.9 ps, 0.2%. The modes nearest Γ also stand for the longer waves that the mesh misses, so their shares, and those of the lowest frequencies, depend on the mesh. The four-phonon rates are sampled at random, so the lifetime and share of a mode that is scattered mostly that way can be far off.", "It would be 31% higher without four-phonon scattering, the same with one isotope of each element, and 2% lower by relaxation times, which treat every collision as resisting the flow. Tunnelling between modes gives 49% of it, or 0.48 W/(m K), which is left out of the shares of the heat above. In grains of 100 nm, whose walls scatter every phonon, it is 0.98 W/(m K), or 99% as much. That includes 0.48 W/(m K) of tunnelling, which was calculated again with the walls' scattering added to the modes' widths. Of the heat in those grains, tunnelling aside, half is carried below 326 cm⁻¹ and nine tenths below 472, and the lowest three branches carry 9%. With tunnelling, the conductivity within such a grain is 0.59 W/(m K) along a, 1.22 along b and 1.22 along c. Tunnelling isn't calculated again for the mean values without four-phonon scattering and with one isotope of each element, but is held at 0.48 W/(m K).", "By the fitted force constants, the lowest optical mode at Γ is 14 cm⁻¹, moving the atoms mostly along c, with 38% of its kinetic energy on Tl, 38% on F (19% on F1 and 18% on F2) and 24% on Cr; and the lowest mode of the waves that double the cell, at the zone-boundary point q = (1, 0, 0), is 9 cm⁻¹, moving the atoms mostly along c, with 100% of its kinetic energy on Tl. Under 40 cm⁻¹ the fit can be off by tens of cm⁻¹, and can hide a weak instability. A mode can be low because its atoms are heavy, so these shares needn't show which atom is held most loosely.", "At 600 K its phonons are strongly damped. Heat then also shifts their frequencies, which is left out, and can change the value by a third or more.", "A separate calculation of its harmonic spectrum, by frozen waves, found no imaginary mode at its own wavevectors.", "The remaining notes are on the crystal's structure and ground state.", "In rougher runs, whose k-points may differ, another magnetic order lies only 2.5 meV per Cr above the one that is given, and has a gap in r²SCAN+U that is about 0.3 eV narrower."]}, "run_times": {"this_property": ["Drawing of randomly displaced supercells: 1 s on 4 vCPUs (AMD EPYC).", "r²SCAN+U single point, 118 runs (spin-polarised): from 6 s (36 atoms, 2×2×2 k-mesh) to 45 s (48 atoms, 2×2×2 k-mesh) on 16 vCPUs, summing to 29 min.", "r²SCAN+U single point, 4 runs (36 atoms, 6 k-points, spin-polarised): 41 to 42 s each on 4 vCPUs (Intel Xeon), summing to 2.8 min.", "PBEsol+U single point (12 atoms, 60 k-points, spin-polarised): 26 s on 4 vCPUs (Intel Xeon).", "PBEsol+U relaxation, 2 runs (12 atoms, spin-polarised): 8 s (60 k-points, 7 steps) and 14 s (200 k-points, 2 steps) on 16 vCPUs.", "PBEsol+U single point with band energies, 2 runs (12 atoms, 200 k-points, spin-polarised): 14 s (bands at 28 k-points) and 20 s (bands at 150 k-points) on 16 vCPUs (Intel Xeon).", "PBEsol+U DFPT permittivity and Born charges with their ground state (12 atoms, 100 k-points, further k-points of its own for the field's response, spin-polarised): 22 s on 16 vCPUs (AMD EPYC).", "phono3py and FourPhonon, phonon Boltzmann transport with three-phonon scattering and randomly sampled four-phonon processes, after a fit of force constants to given forces (12 atoms, 726 three-phonon q-points): 11 min on 16 vCPUs (AMD EPYC).", "Together these used 11 vCPU-hours."]}}